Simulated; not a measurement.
{"film": "amorphous In–Ga–Zn oxide (In:Ga:Zn = 4:2:3)", "defect": "one added H", "series": "Added H atoms in amorphous In–Ga–Zn oxide (In:Ga:Zn = 4:2:3), from site to site", "method": "Plane-wave PAW DFT in our DFT code, at the one k-point (¼, ¼, ¼) and at the film's own fixed lattice. r²SCAN found the structures, with the middle of a smooth cutoff at 330 eV in the searches and then at 540 eV. HSE06, DD-PBE0 and HISS are single points at those structures, at 510 eV. DD-PBE0 has 1/ε∞ = 0.267 of exact exchange, by the film's calculated ε∞, and HISS is a double range-separated hybrid. An even number of electrons was relaxed without spin, and then tested for a lower magnetic state in r²SCAN, but in the hybrids only at saddles with a narrow gap. \"HSE06, relaxed\" is no single point, but has each structure converged again in HSE06. At each charge DFT relaxed starting structures about the site, and for a full shell that stayed there a learned potential proposed more. The lowest form at the site was taken, which needn't be the lowest in the cell. Where hops were searched, it then settled, step by step, into any lower minimum that it reaches with its electrons kept, either over less than 0.2 eV or, if that minimum is no hop away, by a way no higher than its lowest hop. Values are for the settled form unless they say otherwise. H was searched throughout one sphere, of radius 3.5 Å about an O, so its forms lie at different places. At +1 it's a hydroxyl. At −1 it was searched as H⁻ on metal, and separately as a hydroxyl beside two electrons that metals trap within 4.2 Å of the H, and a level takes the lower of those in each method unless it says otherwise. That second search mostly began by drawing two metals together as the O between them made way. It had no learned potential, hops or settling, so how fast its form arises is unknown, and charge 0 wasn't started from it. A formation energy has the Fermi level at the conduction edge, counts O from ½O₂ and H from ½H₂ at rest, and has Kumagai and Oba's correction for a charge's images. A level (q/q′) is the Fermi level at which those charges tie. Levels are counted from the same method's conduction edge in the perfect cell, with its atoms at rest, so a negative one is in the gap and a positive one in the band. That edge is at Γ, from a 2×2×2 mesh. Electrons that spread over more than a quarter of the atoms are the band's, and give no value. Atoms' shares and charges, lengths and harmonic wavenumbers are r²SCAN's. A free energy adds the ideal gas and three modes for each atom that comes or goes, and no other change in the film's vibrations or edges. To see whether the glass itself had relaxed, each full shell's form was undone, with any missing O put back in the best of up to 25 holes. A form one hop away wasn't, and may include such a gain. It's the end of one of the lowest few hops, and others may end lower. In, Ga and Zn count as bonded to O within 2.65, 2.35 and 2.5 Å, and to H within 2.45, 2.2 and 2.25. A bond to O is broken or made if it passes that by 0.15 Å on both sides. Coordinates are in Å from the O, the vacant site, the H or the middle of two H.", "film's_making": "The film is modelled by 6 cubic, periodic and stoichiometric cells of 168 atoms, with no surface and no hydrogen of their own. A learned potential cooled each from a melt, at 10 K/ps from 1,900 to 700 K, at no pressure. 2 more of this film's cells were dropped for beginning to crystallise. r²SCAN relaxed the cells to zero pressure, though a cube keeps a shear stress of about 1 GPa, and aged them: it put a vacancy (neutral, and +2) or a proton at each O, or a hydride beside each metal atom, relaxed, undid that and relaxed again, and kept any form that was over 0.04 eV lower with no O–O or metal–metal bond. A wider search can still find lower ones. A sputtered or ALD film isn't made so, and its structure may differ.", "known_errors": "At 34 sites r²SCAN's search was repeated with twice the effort and another seed. Of their 60 forms, 49 kept their energy within 0.05 eV. Seven came out lower, by up to 0.4 eV (about 30% of r²SCAN's gap), and four higher, by up to 0.75. Forms in five compositions were relaxed again in cells eight times as large, in r²SCAN at the lower cutoff and with no new search. Some bare vacancies then gave their electrons to the band, and fell by 0.4 to 1.5 eV (30% of r²SCAN's gap or more), so the small cell can hold forms that a film wouldn't. They were all three neutral ones whose filled level lay within 0.3 eV of the conduction edge, three of 13 from there to 0.7, and seven of nine at +1 within 0.6, but none of 13 deeper forms. With electrons kept at the defect, 39 levels moved by 0.05 eV (root mean square; 4% of that gap), and 81 formation energies by 0.06, but 20 others, in which more than five atoms move over 0.5 Å, by 0.18 (15%). At the same structures, 16 r²SCAN levels differed in VASP by 0.04 eV, and 40 formation energies by 0.07 (root mean squares; 3 and 5% of the gap). From each method's conduction edge, 29 levels lay on average 0.57 eV higher in r²SCAN than in the RPA with G₀W₀'s edge, and 0.40 higher in HSE06 (19 and 14% of G₀W₀'s gap). DD-PBE0's and HISS's differed from the RPA's by 2 and 5% of it (root mean squares), though their gaps are 17% wider. Those tests were made before the hydroxyl was searched at −1. With about twice the starts its energy stayed within 0.05 eV at 17 of 24 sites, fell at six, by up to 0.3 eV (about 25% of r²SCAN's gap), and rose at one, by 0.4. A site then also starts from the whole cell's other minima, which lowered about one in eight, by a median of 0.3 eV and up to 1.2. Others may be missed by as much. In cells eight times as large, 20 forms with two electrons trapped beside one H were relaxed again too. Five of the nine whose filled level lay over r²SCAN's conduction edge or within 0.3 eV of it gave them to the band, but none of 11 deeper ones. With their electrons kept, their levels moved by 0.05 eV (root mean square; 3% of r²SCAN's gap). With the hydroxyl, 13 r²SCAN levels differed in VASP by 0.02 eV (2% of the gap), and 11 lay on average 0.57 eV over the RPA's, HSE06's 0.36 over, DD-PBE0's 0.04 under and HISS's 0.06 over (19, 12, 1 and 2% of G₀W₀'s gap). The correction for images puts its whole charge at the H, which by a model of two point charges lowers its level by about 0.02 eV.", "lab_check": "We found no measured thermodynamic level or formation energy of this defect in an amorphous film, so those and their trends with composition are unchecked. r²SCAN and HSE06 make H a shallow donor in crystalline ZnO, In₂O₃ and β-Ga₂O₃, as H or muonium is observed to be, while DD-PBE0 and HISS put its (+1/−1) level 0.3 eV under β-Ga₂O₃'s conduction edge. In dense amorphous InGaZnO₄ each method makes the lowest H⁺ stabler than the lowest H⁻ up to the conduction edge, in all eight cells, and in HSE06 no neutral atom was stable at any of 58 sites, as measured carriers and muons imply. A hydroxyl beside two trapped electrons, which was searched after that check, is stabler than the cell's lowest H⁺ at the edge in one of them in DD-PBE0 and HISS, and in none in r²SCAN or HSE06. With no bar set, H⁻'s filled level there (at the 50 or so sites where it stood out from the valence band) was on average 27% shallower in HSE06 than a measured state that grows with H but may be OH's, and 3 to 6% deeper in HISS and DD-PBE0. Five of hydrogen's harmonic wavenumbers in crystalline ZnO and In₂O₃ were 5.3% from measured ones in r²SCAN (root mean square, with the stretches' anharmonicity taken out), which just misses our bar of 5%. HSE06's gap of amorphous InGaZnO₄ is 21% under measured ones, and DD-PBE0's and HISS's are 8 to 9% over.", "cell": {"atoms": "In32 Ga16 Zn24 O96", "side_Å": 12.83, "film's_density_g/cm³": 6.04}, "site": "cell 1, site 120, an O that was chosen at random, apart from its cell's others", "cell's_gap_eV": {"r²SCAN": 1.17, "HSE06": 2.24, "DD-PBE0": 3.1, "HISS": 3.19, "HSE06, relaxed": 2.29}, "calculated_static_permittivity_in_the_correction": 13.1, "charges": [{"charge": "+1", "starting_structures": "54, of which 4 went to another place or bonding", "hydrogen_is": "a hydroxyl", "hydrogen": [{"nearest_O_Å": 0.97, "next_O_Å": 2.27, "between_those_O_Å": 2.95, "nearest_O's_metals": "Zn at 1.95 Å (4 O), Zn at 1.99 Å (4 O), Zn at 2.06 Å (5 O)", "Bader_charge_e": 0.61}], "from_the_chosen_site_Å": 2.9, "film's_change": {"furthest_move": "Zn by 1.39 Å", "move_over_0.5_Å": "3 Zn, 2 Ga, 1 In and 6 O", "bonds_broken": "1 In–O, 4 Ga–O and 2 Zn–O", "bonds_made": "1 In–O, 1 Ga–O and 3 Zn–O"}, "atoms_within_3.5_Å_xyz": "H 0.00 0.00 0.00; O -0.78 0.50 0.28; O 0.78 -1.92 0.92; O 1.67 0.19 -1.86; Zn -2.13 -0.61 1.24; Zn -1.30 2.06 -0.76; Zn -0.54 1.52 2.05; Zn -0.41 -2.80 -0.24; O -1.42 -0.09 -2.52; O -0.91 -0.45 2.85; O -2.25 -2.05 -0.19; Ga 0.43 -1.67 2.71; O 1.39 2.14 2.05; In 0.44 -0.90 -3.12; Zn 2.77 1.64 0.73; O 0.52 -2.67 -1.89; O 3.30 -0.30 0.58; O -0.91 3.21 0.83; Ga -2.71 -1.17 -1.86", "H's_wavenumbers_cm⁻¹": [3661, 798, 731], "formation_energy_eV": {"r²SCAN": -1.13, "HSE06": -1.0, "DD-PBE0": -0.67, "HISS": -0.83, "HSE06, relaxed": -1.0}, "of_which_the_images'_correction_in_r²SCAN_eV": 0.1}, {"charge": "0", "searched_without": "any start from the hydroxyl beside trapped electrons, which with one electron may be a form too, and the lowest", "starting_structures": "2, of which 1 gave electrons to the conduction band", "hydrogen_is": "H on metal", "hydrogen": [{"nearest_O_Å": 2.308, "its_metals": "Zn at 1.80 Å (4 O), In at 2.04 Å (5 O)", "Bader_charge_e": -0.25}], "from_the_chosen_site_Å": 3.88, "film's_change": {"furthest_move": "O by 0.83 Å", "move_over_0.5_Å": "2 O", "bonds_broken": "1 In–O", "bonds_made": "2 In–O"}, "formation_energy_eV": {"r²SCAN": 2.23, "HSE06": 2.68, "DD-PBE0": 2.72, "HISS": 2.94}}, {"charge": "−1", "searched_as": "H⁻ on metal", "starting_structures": "45, of which 6 went to another place or bonding and 8 gave electrons to the conduction band", "hydrogen_is": "H on metal", "hydrogen": [{"nearest_O_Å": 2.543, "its_metals": "In at 1.80 Å (5 O)", "Bader_charge_e": -0.43}], "from_the_chosen_site_Å": 3.49, "film's_change": {"furthest_move": "O by 0.95 Å", "move_over_0.5_Å": "3 O", "bonds_broken": "1 In–O", "bonds_made": "2 In–O and 1 Zn–O"}, "atoms_within_3.5_Å_xyz": "H 0.00 0.00 0.00; In 1.08 0.58 -1.33; Zn -2.07 0.68 0.73; O -1.60 -0.83 1.79; O 1.64 -1.50 -1.63; O 2.47 1.16 0.42; O -1.99 1.74 -0.84; In -0.42 -2.02 -1.86; O -2.23 -1.25 -1.12; O -0.42 -0.09 -2.92; Zn 1.97 0.30 2.22; Zn -0.95 -2.56 1.36; O 0.85 2.70 -1.52; O -0.12 -3.34 -0.17; Zn -0.82 3.26 -0.60; O -1.68 1.88 2.33", "H's_wavenumbers_cm⁻¹": [1546, 641, 538], "highest_filled_Kohn–Sham_level_with_over_8%_on_H,_where_near_or_over_the_valence_edge_eV": {"r²SCAN": -0.9, "HSE06": -1.85, "DD-PBE0": -2.69, "HISS": -2.65, "HSE06, relaxed": -1.92}, "formation_energy_eV": {"r²SCAN": 1.39, "HSE06": 1.28, "DD-PBE0": 0.91, "HISS": 0.94, "HSE06, relaxed": 1.25}, "of_which_the_images'_correction_in_r²SCAN_eV": 0.07, "to_add_for_a_free_energy_eV": {"for its H, against 0.05 bar of H₂": {"100 °C": 0.28}}}, {"charge": "−1", "searched_as": "a hydroxyl beside two trapped electrons", "starting_structures": "98, of which 72 gave electrons to the conduction band, 1 trapped their charge elsewhere in the film and 3 went to another place or bonding", "hydrogen_is": "a hydroxyl", "hydrogen": [{"nearest_O_Å": 0.979, "next_O_Å": 1.86, "between_those_O_Å": 2.69, "nearest_O's_metals": "Ga at 1.95 Å (4 O), Zn at 2.02 Å (4 O), Zn at 2.25 Å (5 O)", "Bader_charge_e": 0.61}], "trapped_electrons": {"of_the_highest_filled_level": "Zn with 3 O has 14% (and gains 0.33 e), In with 5 O has 13% (and gains 0.46 e)", "closest_of_those_metals": "Zn–In at 2.78 Å, against 3.50 in the perfect film"}, "from_the_chosen_site_Å": 2.47, "film's_change": {"furthest_move": "O by 1.03 Å", "move_over_0.5_Å": "2 O and 1 Zn", "bonds_broken": "1 In–O and 2 Zn–O", "bonds_made": "2 Zn–O"}, "atoms_within_3.5_Å_xyz": "H 0.00 0.00 0.00; O -0.93 0.30 0.12; O 1.45 0.20 -1.15; O 1.18 0.05 1.89; Ga -1.13 1.29 -1.55; Zn -0.32 1.64 1.81; Zn -1.88 -1.25 1.01; Zn 2.19 1.12 0.43; Ga 1.55 -1.56 -1.45; O 1.00 2.64 0.72; O 1.62 -2.42 0.26; O -0.56 -2.38 1.90; O 0.00 -2.35 -2.08; Ga 1.18 -1.83 2.27; O -1.53 0.00 -2.77; O 0.10 2.44 -2.19; O -2.19 -2.57 -0.42; In -0.22 -3.49 -0.18", "H's_wavenumbers_cm⁻¹": [3472, 987, 832], "trapped_electrons'_Kohn–Sham_level_eV": {"r²SCAN": 0.31, "HSE06": 0.0, "DD-PBE0": -0.68, "HISS": -0.23, "HSE06, relaxed": -0.35}, "formation_energy_eV": {"r²SCAN": 1.31, "HSE06": 1.23, "DD-PBE0": 0.94, "HISS": 1.23, "HSE06, relaxed": 1.13}, "of_which_the_images'_correction_in_r²SCAN_eV": 0.07, "to_add_for_a_free_energy_eV": {"for its H, against 0.05 bar of H₂": {"100 °C": 0.45}}, "relaxed_at_+1,_in_r²SCAN_at_the_lower_cutoff": {"over_the_form_given_at_+1_eV": 0.64, "film's_furthest_atom_from_its_first_place_Å": 0.82}}], "level_(+1/−1)_from_the_conduction_edge_eV": {"r²SCAN": 1.22, "HSE06": 1.12, "DD-PBE0": 0.79, "HISS": 0.88, "HSE06, relaxed": 1.06}, "that_level_with_each_form_at_−1_eV": {"searched as H⁻ on metal": {"r²SCAN": 1.26, "HSE06": 1.14, "DD-PBE0": 0.79, "HISS": 0.88, "HSE06, relaxed": 1.12}, "searched as a hydroxyl beside two trapped electrons": {"r²SCAN": 1.22, "HSE06": 1.12, "DD-PBE0": 0.8, "HISS": 1.03, "HSE06, relaxed": 1.06}}, "stable_charge_at_the_conduction_edge,_before_any_hop": {"r²SCAN": "+1", "HSE06": "+1", "DD-PBE0": "+1", "HISS": "+1", "HSE06, relaxed": "+1"}, "those_methods_agree_on_it": true, "notes": ["At charge +1, the film doesn't go back once the defect is undone, but in r²SCAN stays 0.63 eV over where it began.", "At charge 0, in relaxed HSE06, the electrons lie in the conduction band, so there is no value.", "At charge 0, the program warns of gap_may_close in relaxed HSE06.", "At charge 0, relaxing in HSE06 led to another structure, with a move of 1.7 Å, so that has no value.", "In the second form at −1, in r²SCAN, HSE06 and HISS, the highest filled level lies over the conduction edge or within 0.3 eV of it, so in a larger cell the band may take its electrons."], "note_on_the_runs": "A run of rough relaxations has up to four, with the time of all and the steps of the longest.", "run_times": ["rough r²SCAN relaxations of a search, in our DFT code, 30 runs (168 to 169 atoms): 52 to 658 s each on 8 vCPUs (AMD EPYC).", "relaxations with a learned potential, and not DFT, 2 runs (169 atoms): 7 to 8 s each on one shared H100.", "rough r²SCAN relaxations of a search, in our DFT code, 30 runs (168 to 169 atoms): 105 to 2,858 s each on 4 vCPUs (AMD EPYC, AMD EPYC 9755, Intel Xeon).", "r²SCAN relaxation and single point, in our DFT code, 5 runs (168 to 169 atoms): 236 to 444 s each on 8 vCPUs (AMD EPYC, Intel Xeon).", "single points in HSE06, DD-PBE0, HISS, with the search for lower states, in our DFT code, 2 runs (169 atoms): 47 to 63 s each on one H100.", "HSE06 relaxation and single point, in our DFT code, 2 runs (169 atoms): 25 to 29 s each on one H100.", "r²SCAN force constants by finite differences, in our DFT code, 3 runs (169 atoms): 221 to 434 s each on 8 vCPUs (AMD EPYC).", "single points in HSE06, DD-PBE0, HISS, with the search for lower states, in our DFT code, 3 runs (168 to 169 atoms): 38 to 117 s each on one H200.", "HSE06 relaxation and single point, in our DFT code, 3 runs (168 to 169 atoms): 22 to 70 s each on one H200.", "the molecule H₂ in each method, in our DFT code (2 atoms): 179 s on 8 vCPUs (AMD EPYC).", "r²SCAN relaxation and single point, in our DFT code (168 atoms): 16 s on one H200.", "single points in r²SCAN, HSE06, DD-PBE0, HISS, with the search for lower states, in our DFT code (168 atoms): 123 s on one H200.", "single points in HSE06, with the search for lower states, in our DFT code (168 atoms): 40 s on one H200."]}